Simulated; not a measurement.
{"formula": "SrCO3", "space_group": "P2_1/m", "property": "effective masses", "method": {"name": "r²SCAN without spin–orbit coupling or phonons, as the bare bands' conductivity masses, averaged over each edge's carriers at 300 K", "program": "The DFT code and BoltzTraP2 26.3.1", "known_error": "In our tests against HSE06 with spin–orbit coupling, r²SCAN's mean masses were 8% off for the electrons of 12 semiconductors and 13% off for the holes of nine, which were mostly too light."}, "notes": ["A carrier's mass is the harmonic mean over directions.", "The distance to the next band is the least at one k-point, among the states within 0.1 eV of the edge.", "Coordinates of k are in the reciprocal axes of the conventional cell.", "The remaining notes are on the crystal's structure and ground state.", "The gap in r²SCAN is typically 20 to 30% too narrow, by our tests."], "caution": "The crystal's structure or ground state is in some doubt; see the notes after the results.", "values": {"electron_mass_mₑ": 1.3, "electron_masses_by_direction_mₑ": {"along b": 0.92, "at 6° from the normal to the ab plane": 0.96, "at 6° from a": 7.2}, "electron_density_of_states_mass_mₑ": 2.6, "effective_density_of_conduction_states_at_300_K_per_cm3": 1.1e+20, "conduction_bottom_at": "near k = (0.33, 0, −0.38)", "distance_to_the_next_conduction_band_eV": 0.52, "hole_mass_mₑ": 2.1, "hole_masses_by_direction_mₑ": {"along b": 1.5, "at 16° from the normal to the bc plane": 1.6, "at 16° from c": 9.7}, "hole_density_of_states_mass_mₑ": 2.8, "effective_density_of_valence_states_at_300_K_per_cm3": 1.2e+20, "valence_top_at": "zone-boundary point k = (0.5, 0, 0)", "distance_to_the_next_valence_band_eV": 0.38}, "structure": {"cell": {"a": 4.298, "b": 5.081, "c": 6.419, "beta": 108.22}, "sites": [["Sr", "2e", 0.1082, 0.25, 0.2723], ["C", "2e", 0.5013, 0.25, 0.746], ["O", "2e", 0.8029, 0.25, 0.8683], ["O", "4f", 0.3554, 0.0307, 0.6785]], "relaxed_in": "r²SCAN", "starting_structure": "a guess, made by putting other elements into another crystal's structure, and relaxing or resizing it with learned potentials"}, "ground_state": {"method": "r²SCAN", "program": "dft", "energy_above_hull_meV_per_atom": 18, "magnetic_order": "none"}, "notes_on_the_results": {"notes": ["The remaining notes are on the crystal's structure and ground state.", "The crystal's relaxation moved far from the starting structure.", "The crystal's relaxation began in space group P-1 with 20 atoms in the primitive cell, and ended within 0.03 Å of the higher symmetry of space group P2_1/m.", "The crystal lies 18 meV per atom above another structure of this formula, a measured one (COD 9008198) in space group Pnma."]}, "run_times": {"this_property": ["r²SCAN single point with band energies, 2 runs (10 atoms, 72 k-points): 5 s (bands at 1 k-point) and 9 s (bands at 124 k-points) on 4 vCPUs.", "r²SCAN single point with band energies, 4 runs (10 atoms, 72 k-points): from 6 s (bands at 320 k-points) to 7 s (bands at 246 k-points) on 16 vCPUs (AMD EPYC), summing to 26 s.", "BoltzTraP2, band interpolation and Boltzmann transport (10 atoms, 4 bands, 610 irreducible k-points): 10 s on 4 vCPUs (AMD EPYC).", "Together these used 8.5 vCPU-minutes."]}}